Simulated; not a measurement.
{"formula": "YPdAl3", "space_group": "P2_1/m", "property": "relaxed structure and formation energy", "method": {"name": "r²SCAN", "program": "dft", "known_error": "On alloys and other crystals with few anions or none in our tests, it missed measured formation enthalpies by 0.05 eV per atom and volumes by 1.5% on average. Its competing phases and elements may have used any of our builds. Put on one zero, their energies agreed within 0.13 meV per atom in nine of ten, but about one magnetic run in fifty ended in another state."}, "notes": ["A learned potential took the relaxation's first steps, and DFT finished it. No distortion of lower symmetry was looked for, except any that an order of spins or orbitals brings, so the crystal may be unstable against one.", "The hull is built from a list of measured and predicted phases of these elements, in the same method. Most of those were relaxed by a learned potential and then loosely by DFT, which in a few left the potential's cell as it was.", "In our tests the cohesive energies of 22 transition metals missed by 0.4 eV per atom on average, and a compound carries its elements' errors in proportion.", "The states at the Fermi level are averaged over about 0.1 eV.", "A label such as Al1 counts that element's sites, in the structure's order.", "The formation energy is relative to hcp Y (ferromagnetic in r²SCAN, unlike the real metal; the moments lower that metal by about 40 meV per Y atom), fcc Pd (ferromagnetic in r²SCAN, unlike the real metal; the moments lower that metal by about 10 meV per Pd atom) and fcc Al."], "values": {"formation_energy_eV_per_atom": -0.7, "energy_above_hull_meV_per_atom": 56, "cohesive_energy_eV_per_atom": 4.5, "band_gap_eV": 0.0, "states_at_fermi_level_per_eV_per_atom": 0.37, "unenhanced_sommerfeld_coefficient_mJ_per_K2_per_mol_of_atoms": 0.86, "density_g_per_cm3": 4.91, "volume_Å3_per_atom": 18.67, "magnetic_order": "none", "dimensions_of_bonding": 3, "is_polar": false, "nearest_neighbours_Å": {"Pd–Al": 2.46, "Y–Al": 3.08}, "neighbours": {"Y": "11 Al at 3.08 to 3.52 Å, 2 Pd at 3.12 Å and 2 Y at 3.69 Å", "Pd": "7 Al at 2.46 to 2.62 Å and 2 Y at 3.12 Å", "Al1": "1 Pd at 2.46 Å, 7 Al at 2.74 to 3.02 Å and 4 Y (2 at 3.22, 1 at 3.49 and 1 at 3.52 Å)", "Al2": "3 Pd (1 at 2.51 and 2 at 2.57 Å), 6 Al at 2.66 to 3.07 Å and 3 Y (2 at 3.11 and 1 at 3.32 Å)", "Al3": "3 Pd (1 at 2.54 and 2 at 2.62 Å), 5 Al (1 at 2.66, 2 at 2.95 and 2 at 3.18 Å) and 4 Y (2 at 3.08, 1 at 3.41 and 1 at 3.43 Å)"}, "lowest_mixture_of_other_formulas": [{"formula": "Y3Pd2Al7", "space_group": "R-3m", "share_of_atoms": 0.626, "formation_energy_eV_per_atom": -0.747, "structure_is_from": "Alexandria"}, {"formula": "Y4Pd9Al24", "space_group": "P-1", "share_of_atoms": 0.322, "formation_energy_eV_per_atom": -0.752, "structure_is_by_analogy": true}, {"formula": "YPd2Al3", "space_group": "P6/mmm", "share_of_atoms": 0.052, "formation_energy_eV_per_atom": -0.902, "structure_is_by_analogy": true}], "energy_above_that_mixture_meV_per_atom": 56}, "structure": {"cell": {"a": 6.768, "b": 4.173, "c": 6.846, "beta": 105.09}, "sites": [["Y", "2e", 0.193, 0.25, 0.1735], ["Pd", "2e", 0.4525, 0.25, 0.7377], ["Al", "2e", 0.076, 0.25, 0.6453], ["Al", "2e", 0.6609, 0.25, 0.4833], ["Al", "2e", 0.6751, 0.25, 0.0986]], "relaxed_in": "r²SCAN", "before_relaxation": {"source": "a calculated one from the Alexandria database", "space_group": "P2_1/m", "cell": {"a": 6.809, "b": 4.2, "c": 6.852, "beta": 105.1}, "sites": [["Y", "2e", 0.1932, 0.25, 0.1721], ["Pd", "2e", 0.4502, 0.25, 0.739], ["Al", "2e", 0.0724, 0.25, 0.6467], ["Al", "2e", 0.66, 0.25, 0.4853], ["Al", "2e", 0.6805, 0.25, 0.0993]]}}, "notes_on_the_results": {"notes": ["Another structure of this formula, one built by analogy with a form of YNiAl₃, in space group Pnma, lies 13 meV per atom below the crystal. That structure has a formation energy of −0.713 eV per atom and 18.8 Å³ per atom, and is listed with 20 atoms in its primitive cell. On its own mesh of k-points, that structure's gap is zero in r²SCAN.", "No lower state came from starting with parallel or opposed spins."]}, "run_times": {"relaxation_and_ground_state": ["The learned potential PET-MAD, first guess at the structure, which DFT may not use (10 atoms): 13 s on 4 vCPUs (AMD EPYC).", "r²SCAN single point, 5 runs (10 atoms): from 11 s (200 k-points, light settings) to 28 s (54 k-points, spin-polarised) on 4 vCPUs (Intel Xeon), summing to 83 s.", "r²SCAN single point, 9 runs: from 6 s (10 atoms, 180 k-points, spin-polarised, light settings) to 18 s (20 atoms, 105 k-points, spin-polarised, light settings) on 16 vCPUs (AMD EPYC), summing to 94 s.", "r²SCAN relaxation (10 atoms, 210 k-points, 5 steps): 12 s on 16 vCPUs (Intel Xeon).", "r²SCAN single point with band energies (10 atoms, 240 k-points, bands at 324 k-points): 11 s on 16 vCPUs (AMD EPYC).", "Together these used 38 vCPU-minutes."]}}